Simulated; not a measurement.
{"formula": "Nb3SeICl6", "space_group": "P3m1", "property": "band gap", "method": {"name": "HSE06, without phonons or spin–orbit coupling, but for the values that name the coupling", "program": "dft", "known_error": "We have no test on such crystals, and in our tests on other compounds of early transition metals HSE06 was usually wider than the measured gap, mostly an edge of absorption, by 0.4 to 1.0 eV."}, "notes": ["The change that spin–orbit coupling makes to the gap is from HSE06 made self-consistent with it."], "structure": {"cell": {"a": 6.973, "c": 6.335}, "sites": [["Nb", "3d", 0.1368, 0.8632, 0], ["Se", "1a", 0, 0, 0.3019], ["I", "1b", "1/3", "2/3", 0.7212], ["Cl", "3d", 0.499, 0.501, 0.2023], ["Cl", "3d", 0.8351, 0.1649, 0.756]], "relaxed_in": "r²SCAN+rVV10", "starting_structure": "a calculated one, made by putting other elements into a structure from the Materials Project or the Crystallography Open Database and relaxing it with the learned potential PET-OMat"}, "values": {"band_gap_eV": 1.63, "gap_type": "direct", "valence_top_at": "M", "conduction_bottom_at": "M", "least_direct_gap_eV": 1.63, "band_gap_with_spin_orbit_eV": 1.63, "least_direct_gap_with_spin_orbit_eV": 1.63}, "ground_state": {"method": "r²SCAN+rVV10", "program": "dft", "energy_above_hull_meV_per_atom": 7, "band_gap_eV": 0.94, "band_gap_with_spin_orbit_eV": 0.94, "magnetic_order": "none"}, "run_times": {"this_property": ["HSE06 single point with band energies, 2 runs (11 atoms): 11 s (18 k-points, bands at 1 k-point) and 34 s (80 k-points, bands at 4 k-points) on 16 vCPUs (AMD EPYC).", "HSE06+SOC single point with band energies (11 atoms, 18 k-points, bands at 1 k-point): 1.8 min on 16 vCPUs (Intel Xeon).", "Together these used 41 vCPU-minutes."]}}